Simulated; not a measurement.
{"formula": "MnGa2", "space_group": "P4/mmm", "property": "phonon-limited electrical resistivity", "method": {"name": "Harmonic phonons and their coupling to each spin's electrons by linear response in PBEsol, without spin–orbit coupling, and then the Boltzmann equation with the spins held in the ground state's order, whose result our own script scales to the converged plasma energies", "program": "dft", "known_error": "It leaves out magnons and disorder of the spins, and in our tests it gave 0.24 to 0.79 times the measured resistivities of seven magnets that are ordered at 300 K, and Fe's current a polarisation of 21%, against 77% measured in a film (arXiv:2412.20531)."}, "notes": ["The mesh of phonons stands for a supercell 12 Å wide.", "The resistivity that is given without an axis is the inverse of the conductivity's mean over directions, any mean free path is a mean too, and each plasma energy a root mean square.", "Magnons and disorder of the spins are left out. They add to the resistivity and mix the two spins' currents, the more so the nearer the ordering temperature is, which isn't calculated here.", "A magnet's phonons are interpolated plainly, with no correction from the mesh for the Fermi surface, which can put λ a fifth or more off.", "These numbers are for spins that are held in order, which can itself make directions differ. If the real crystal orders only below 300 K, or not at all, then at 300 K its current isn't polarised, and any disordered moments may scatter more than the phonons do.", "It's in PBEsol since we don't run r²SCAN's linear response on magnets.", "The remaining notes are on the crystal's structure and ground state.", "r²SCAN can give a metal moments that are too large, or that the real one lacks, and can choose the wrong order."], "caution": "Some of these results are doubtful; see the notes after them.", "values": {"resistivity_300K_microohm_cm": 28, "resistivity_by_axis_300K_microohm_cm": {"a": 25, "c": 34}, "current_weighted_mean_free_path_300K_nm": 5.4, "size_of_the_currents_spin_polarisation_percent": 0, "carriers_by_spin": {"each": {"plasma_energy_eV": 2.7, "states_at_fermi_level_per_eV_per_atom": 0.34, "electron_phonon_coupling_lambda": 0.36, "transport_electron_phonon_coupling": 0.36}}}, "structure": {"cell": {"a": 4.315, "c": 2.627}, "sites": [["Mn", "1a", 0, 0, 0], ["Ga", "2e", 0, 0.5, 0.5]], "relaxed_in": "r²SCAN", "starting_structure": "a calculated one from the Alexandria database"}, "ground_state": {"method": "r²SCAN", "program": "dft", "energy_above_hull_meV_per_atom": 19, "magnetic_order": "antiferromagnetic"}, "notes_on_the_results": {"notes": ["The values aren't for the structure given, but for the one to which it relaxes again in PBEsol, where its volume is 5.5% smaller and its cell's proportions change by 3%. The moments within its atoms' spheres are 36% below the ground state's.", "The two spins conduct alike along every direction, so the current isn't polarised.", "Any mean free path isn't scaled to the converged plasma energies, and its convergence wasn't checked. With an eighth of the points on the mesh for the Fermi surface, the resistivity differs by up to 1%. For any spin that carries much of the current, the full mesh's density of states is within 3% of the converged one. The phonons' own mesh wasn't refined. At q = (0, 0, 0.5), q = (0.25, 0.25, 0) and q = (0.5, 0, 0.5) in the reciprocal axes of the cell that is given, where a distortion would double the magnetic cell, the phonons are merely interpolated, so an instability there could be missed."]}, "run_times": {"this_property": ["PBEsol single point, 2 runs (6 atoms, spin-polarised): 7 s (90 k-points) and 20 s (980 k-points) on 4 vCPUs (Intel Xeon).", "PBEsol relaxation (6 atoms, 400 k-points, spin-polarised, 5 steps): 7 s on 4 vCPUs (AMD EPYC).", "PBEsol DFPT electron–phonon coupling with its ground state and Boltzmann resistivity (6 atoms, 324 k-points, 12-point q-mesh, 6,144-point fine k- and q-mesh, spin-polarised): 9.1 min on 60 vCPUs (Intel Xeon).", "Together these used 9.1 vCPU-hours."]}}